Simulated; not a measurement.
{"formula": "La2CuSi3", "space_group": "Fmmm", "property": "orbital make-up of the electronic states", "method": {"name": "r²SCAN, with Löwdin's projections of the states", "program": "our DFT code", "known_error": "In our tests on 61 crystals, our DFT code and VASP agreed within 0.05 eV on a centre and 1 point on a share nine times in ten, but another choice of orbitals often changes a share by 10 to 60% of itself, and typically moves a centre by 0.1 eV, or by 0.3 for an early metal's d and 0.7 for a metal's p."}, "notes": ["Our DFT code projects the states on free atoms' orbitals, made orthogonal by Löwdin's method, and our own script averages over energy, so counts and shares are approximate.", "A shell's centre is the mean energy of the middle 80% of its filled states, over all its element's atoms, and its marks are the means around their 10% and 90% points. Its count includes its share of the bonds, so a formally empty shell has one too.", "Energies are from the Fermi level, and states are counted down to −12 eV, or −17 for La 5d and Si 3p. A shell may have gaps between its marks, so its centre is a mean and needn't be a level. Weight in a distant band can pull a mark far out, and the centre too.", "Densities of states are of both spins, and are converged to about 5%, except beside narrow peaks and in dips. Those at the Fermi level are averaged over about 0.1 eV, so beside a steep edge they take in its tail.", "The rest of the states lies in shells that aren't named, such as most elements' outer s, or in no orbital, as between the atoms. Most metals' empty p shells aren't projected on, so their neighbours' counts and shares take in part of that weight.", "The d shell of La is wide enough to take in part of the neighbours' states, so its weight in the filled states and at the Fermi level can be too high.", "The f shell of La is empty in the free atom, so its count is mixed in from other states, and its weight in the filled states and at the Fermi level depends much on the projection."], "structure": {"cell": {"a": 8.163, "b": 8.934, "c": 14.116}, "sites": [["La", "8f", 0.25, 0.25, 0.25], ["La", "8h", 0, 0.2437, 0], ["Cu", "8i", 0, 0, 0.3339], ["Si", "8i", 0, 0, 0.1692], ["Si", "16n", 0.2451, 0, 0.4155]], "relaxed_in": "r²SCAN", "starting_structure": "a calculated one from the Alexandria database"}, "values": {"filled_shells": {"La 5d": {"electrons_per_atom": 2.3, "centre_eV": -2.26, "lower_mark_eV": -7.5, "upper_mark_eV": -0.3}, "La 4f": {"electrons_per_atom": 0.1, "centre_eV": -2.04, "lower_mark_eV": -5.6, "upper_mark_eV": -0.3}, "Cu 3d": {"electrons_per_atom": 9.7, "centre_eV": -3.67, "lower_mark_eV": -4.4, "upper_mark_eV": -2.7}, "Si 3p": {"electrons_per_atom": 2.9, "centre_eV": -3.14, "lower_mark_eV": -7.0, "upper_mark_eV": -1.1}}, "states_at_the_fermi_level_per_eV_per_atom": 0.31, "mean_states_per_eV_per_atom_in_ranges_from_the_fermi_level": {"−1.5 to 0 eV": 0.46, "−0.3 to 0 eV": 0.38, "0 to 0.3 eV": 0.31, "0 to 1.5 eV": 0.49}, "shares_at_the_fermi_level_percent": {"La 5d": 66, "Si 3p": 15, "La 4f": 5, "Cu 3d": 3, "the rest": 10}, "states_at_the_fermi_level_per_eV_per_atom_of_its_element": {"La 5d": 0.62, "La 4f": 0.048, "Cu 3d": 0.065, "Si 3p": 0.091}}, "ground_state": {"method": "r²SCAN", "program": "our DFT code", "energy_above_hull_meV_per_atom": 0, "magnetic_order": "none"}, "notes_on_the_results": {"notes": ["Within 1.5 eV of the Fermi level the density of states, per eV and atom and averaged over about 0.1 eV, is highest (0.96) at +1.20 eV. Within 1.5 eV of the Fermi level it is lowest (0.17) at +0.60 eV."]}, "run_times": {"this_property": ["Our DFT code, r²SCAN single point with density of states (12 atoms, 7×7×7 k-mesh, 12×12×12 k-mesh for the density of states): 34 s on 16 vCPUs (AMD EPYC)."]}}